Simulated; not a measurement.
{"formula": "InGaP2", "space_group": "R3m", "property": "point defect", "of": {"defect": "Dy on In's site"}, "method": {"name": "HSE06 supercell at one k-point, with the atoms held where r²SCAN left them after a search in PBEsol, and corrected for its size, with the 4f electrons of Dy held in the core, as many as Dy³⁺ has", "program": "VASP 6.6.1, with our DFT code for the band gap and the permittivities, and pydefect 0.10.1 for the correction", "known_error": "This sort of defect wasn't checked systematically, but donors' levels deeper than 0.1 eV were 0.3 eV from measured ones on average, and anion vacancies' 0.5 eV; any level at which the 4f shell of Dy gains or loses an electron is missing, and so is any charge that needs one."}, "notes": ["Charges from +2 to −4 were calculated, in a supercell of 48 atoms whose images lie 10.6 Å apart. There, at one mean-value k-point, away from Γ, VASP relaxed 27 defect structures with PBEsol, and then, with r²SCAN, the best at each charge that the defect held. A relaxation stops, often at its first step in the second functional, once it is predicted to gain under 4 meV more in the first or 8 meV in the second, and that gain is counted. One that runs out of steps may have up to 50 meV left. The size correction (after Kumagai and Oba) uses a static permittivity of 12.2 to 12.4 by axis.", "VASP then ran HSE06 on one of the defect's structures and on the perfect cell, with the atoms held. Those are the states that were stable in r²SCAN or might become so, and the hybrid hasn't tested any other charge. The valence-band top is the perfect cell's highest level, moved by r²SCAN's step from its k-point to the true top, and the gap of 1.5 eV is HSE06's by our DFT code.", "The 4f electrons of Dy are held in the core, so any band edge, level or trapping that they would bring is left out.", "An electron that might trap itself beside it wasn't sought. Only the nearest neighbours are listed, so longer bonds may be left out."], "caution": "The crystal's structure or ground state is in some doubt; see the notes after the results.", "values": {"host_band_gap_eV": 1.49, "stable_charges": [0], "transition_levels": []}, "structure": {"cell": {"a": 4.014, "c": 19.761}, "sites": [["In", "3a", 0, 0, 0], ["Ga", "3a", 0, 0, 0.4997], ["P", "3a", 0, 0, 0.1293], ["P", "3a", 0, 0, 0.6187]], "relaxed_in": "r²SCAN", "starting_structure": "a calculated one from the Materials Project"}, "ground_state": {"method": "r²SCAN", "program": "our DFT code", "energy_above_hull_meV_per_atom": 42, "magnetic_order": "none"}, "notes_on_the_results": {"notes": ["The defect is neutral at every Fermi level, with no level found in the gap. No positive state was found to be stable in the gap. No negative state was found to be stable in the gap.", "Counting from the valence-band top, the study from r²SCAN's energies, in the same gap, has no level in the gap.", "At a charge of 0, it has 4 P at 2.63 to 2.68 Å, where In had 4 P at 2.50 to 2.55 Å.", "The remaining notes are on the crystal's structure and ground state.", "Another structure of this formula, one from Alexandria in space group I-42d, lies 30 meV per atom below the crystal.", "At its size, the gap in r²SCAN is typically 20 to 40% too narrow, by our tests, and can be under half the real one."]}, "run_times": {"this_property": ["Our DFT code, r²SCAN single point (4 atoms, 108 k-points): 6 s on 4 vCPUs (AMD EPYC).", "Our DFT code, HSE06 single point with band energies (4 atoms, 196 k-points, bands at 1 k-point): 26 s on 16 vCPUs (AMD EPYC).", "Our DFT code, r²SCAN single point with band energies (4 atoms, 196 k-points, bands at 4 k-points): 5 s on 4 vCPUs (AMD EPYC).", "Our DFT code, r²SCAN DFPT Γ-point phonons, permittivity and Born charges with their ground state (4 atoms, 256 k-points, 864-point k-mesh for the density and further k-points of its own for the field's response): 25 s on 16 vCPUs (AMD EPYC).", "pydefect, finite-size charge corrections, 29 runs: 2 to 3 s each on 4 vCPUs (AMD EPYC), summing to 82 s.", "Its runs, timed or not, include those on the perfect crystal, and the semilocal search for the defect's structures."]}}